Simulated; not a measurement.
{"subject": "Segregation of F as an interstitial to the (114)[1-10] symmetric tilt boundary of WSi2 (C11b)", "series": ["Guests as interstitials at the (114)[1-10] symmetric tilt boundary of WSi2 (C11b), in which the guest changes", "F as an interstitial at the grain boundaries of WSi2 (C11b), in which the boundary changes"], "method": "Plane-wave PAW r²SCAN, at a cutoff of 570 eV, with no spin–orbit coupling, zero-point energy or entropy. The periodic cell has 144 sites and one guest for every 0.82 nm² of the boundary, 9.1 Å from its images. Its size is fixed, and its second boundary, whose atoms are held, is 12.0 Å away. The learned potential PET-MAD proposed forms at the boundary from 66 starts. r²SCAN relaxed 6 of those forms, mostly the likeliest to be lowest. The perfect crystal, in a cell of 81 sites, was searched likewise. The potential also started the guest on the host's sites, with that atom pushed into a hole or onto the face, and in further holes. Forms that DFT found lower from those are included. Throughout, the perfect crystal included, the guest is an added atom. It may prefer another sort of site, which isn't compared here. A guest beside a vacancy wasn't tried, and a large one may lie lower there. Relaxations ran to 0.015 eV/Å, looser than the program's default, on 4 k-points with a Gaussian smearing of 0.25 eV. Each energy is a single point on 29 k-points, at a smearing of 0.15 eV, with a search for lower electronic states, extrapolated to no smearing. In those the program solves a few k-points and interpolates to the rest, which isn't its default, and the search's trials take a coarser mesh. The other cells' meshes are about as dense. The other methods are such single points on r²SCAN's lowest structures, scaled to their own volume of WSi2: PBEsol (510 eV, lengths × 0.9988) and RPBE (510 eV, lengths × 1.011). Neighbours are an element's atoms up to 1.25 times as far as its nearest. A segregation energy is a form's energy less that of the guest's lowest form in the perfect crystal, so a negative one means that the boundary binds it. The perfect crystal's two low forms were also relaxed in r²SCAN in a cell of 432 sites, where that method puts the other one lower. That changes its lowest energy by -0.14 eV in r²SCAN, +0.03 eV in PBEsol and +0.03 eV in RPBE, and the segregation energies count from there. Whether the guest would dissolve or precipitate isn't tested.", "known_errors": "In our tests on 6 cases in conducting compounds, twice the area moved the lowest segregation energy by 0.03 eV on average (3% of the mean size, and at most 0.05 eV), and the change in the work of separation by 0.02 eV on average (2% of the mean size, and at most 0.03 eV). Harder searches on other potentials found a form over 0.05 eV lower, in the bulk or at the boundary, in 1 of 20 random cases, and on the faces in 1 of 20. The wider cells were of NiAl, RuAl and TiN, the searches were in those, ZrN and TaN, and neither had a silicide or an antisite. An added guest in a conducting compound has many forms. In MoSi2 and WSi2 a defect's energy can converge slowly with the cell's size. So a weak binding's sign may differ at a lower coverage. ", "lab_check": "Too few measurements could be compared to pass or fail our segregation energies in conducting compounds. Against the only one, a loosely measured free energy in NiAl, r²SCAN bound the guest too strongly, by 438% of the measured size.", "clean_boundary": {"method": "r²SCAN", "crystal": "C11b", "disorientation_deg": 81.48, "energy_J_m2": 2.038, "excess_volume_A": 0.17, "work_of_separation_J_m2": 3.56, "roomiest_hole_radius_A": 2.04, "roomiest_hole_radius_in_the_bulk_A": 1.74, "repeat_in_coincidence_cells": 1, "found_by": "A search of 1,028 trials on interatomic potentials, ranked by the learned PET-MAD, varied the grains' slide, the boundary's number of atoms and its repeat, at the crystal's composition. r²SCAN relaxed the lowest candidates, and this is the lowest of those that ended soundly, or the simplest that ties with it. Another form lies within 3% of its energy."}, "in_the_perfect_crystal": [{"form": "interstitial", "r²SCAN": {"nearest_site_of_the_clean_cell_A": 1.04, "guest_to_neighbours_A": {"Si": [1.67], "W": [2.15, 2.15]}, "guest_Voronoi_volume_A3": 10.2, "largest_move_of_the_host_A": 0.64, "guest_Bader_charge_e": -0.98}}, {"form": "interstitial", "r²SCAN": {"nearest_site_of_the_clean_cell_A": 1.01, "guest_to_neighbours_A": {"Si": [1.58], "W": [1.99]}, "guest_Voronoi_volume_A3": 10.5, "largest_move_of_the_host_A": 0.59, "guest_Bader_charge_e": -0.99, "above_the_lowest_eV": 0.03}}], "at_the_boundary": [{"form": "interstitial, on the plane", "such_places_per_nm2": 3.68, "r²SCAN": {"nearest_site_of_the_clean_cell_A": 1.28, "guest_to_neighbours_A": {"Si": [1.64]}, "guest_Voronoi_volume_A3": 12.1, "largest_move_of_the_host_A": 0.76, "guest_Bader_charge_e": -0.95, "segregation_energy_eV": -3.49}}, {"form": "interstitial, on the plane", "such_places_per_nm2": 3.68, "r²SCAN": {"nearest_site_of_the_clean_cell_A": 1.34, "guest_to_neighbours_A": {"Si": [1.67, 1.93]}, "guest_Voronoi_volume_A3": 11.8, "largest_move_of_the_host_A": 0.63, "guest_Bader_charge_e": -1.02, "segregation_energy_eV": -3.39}}, {"form": "near a site of Si, whose atom it has pushed into a hole, 1.0 Å from the plane", "such_places_per_nm2": 3.68, "r²SCAN": {"site_without_the_guest": {"neighbours": "3 Si at a mean 2.56 Å and 5 W at a mean 2.61 Å", "Voronoi_volume_A3": 14.6}, "guest_to_the_pushed_atom_A": 1.61, "guest_off_that_site_A": 0.95, "guest_to_neighbours_A": {"Si": [1.61]}, "guest_Voronoi_volume_A3": 12.8, "largest_move_of_the_host_but_for_the_pushed_atom_A": 1.16, "guest_Bader_charge_e": -0.99, "segregation_energy_eV": -3.18}}, {"form": "interstitial, 2.5 Å from the plane", "such_places_per_nm2": 3.68, "r²SCAN": {"nearest_site_of_the_clean_cell_A": 0.78, "guest_to_neighbours_A": {"Si": [1.71], "W": [2.1]}, "guest_Voronoi_volume_A3": 11.5, "largest_move_of_the_host_A": 0.94, "guest_Bader_charge_e": -0.94, "segregation_energy_eV": -2.71}}, {"form": "interstitial, 1.0 Å from the plane", "such_places_per_nm2": 3.68, "r²SCAN": {"nearest_site_of_the_clean_cell_A": 0.88, "guest_to_neighbours_A": {"Si": [1.75, 1.97], "W": [2.1]}, "guest_Voronoi_volume_A3": 11.6, "largest_move_of_the_host_A": 0.99, "guest_Bader_charge_e": -0.98, "segregation_energy_eV": -2.64}}, {"form": "interstitial, 0.3 Å from the plane", "such_places_per_nm2": 3.68, "r²SCAN": {"nearest_site_of_the_clean_cell_A": 1.98, "guest_to_neighbours_A": {"W": [2.07, 2.14, 2.15], "Si": [2.41, 2.45, 2.5, 2.57, 2.59]}, "guest_Voronoi_volume_A3": 11.0, "largest_move_of_the_host_A": 0.27, "guest_Bader_charge_e": -0.83, "segregation_energy_eV": -2.21}}], "lowest_form": {"segregation_energy_eV": {"r²SCAN": -3.49, "PBEsol": -3.3, "RPBE": -3.29}, "agreement": "The methods agree on the sign. In r²SCAN, PBEsol and RPBE the boundary binds the guest. They span 0.20 eV, or 6% of the largest."}, "cohesion": {"method": "The cell is parted at the weakest cut that was found for the clean boundary (others may be as weak) by 13 Å of vacuum, with a dipole correction, and relaxed. The change in the work of separation is the guest's energy on the faces less that in its lowest form at the boundary (Rice and Wang's measure), so a positive one strengthens it and a negative one embrittles it. This is ideal brittle parting, with no plasticity, and it matters only as far as the guest gathers there. r²SCAN relaxed 4 of the potential's forms on the faces.", "lab_check": "Too few measurements could be compared to pass or fail our changes to cohesion in conducting compounds. r²SCAN had the right sign for 0 of 2 guests that mechanical tests find to strengthen NiAl's boundaries, or for 2 of 2 with the guest left where the cut finds it. No other compound was checked.", "doubts": ["Some of these results are doubtful; see the notes after them."], "with_the_guest_in_its_lowest_form_on_or_just_under_either_face": {"form": "added, 0.8 Å beyond the outermost plane of a face that ends in Si, with an atom of Si pushed out of its site", "r²SCAN": {"site_without_the_guest": {"neighbours": "1 Si at a mean 2.32 Å and 3 W at a mean 2.58 Å"}, "guest_to_the_pushed_atom_A": 4.86, "guest_off_that_site_A": 2.1, "guest_to_neighbours_A": {"W": [1.88]}, "largest_move_of_the_host_but_for_the_pushed_atom_A": 0.59, "guest_Bader_charge_e": -0.65, "change_in_work_function_eV": 0.37, "segregation_energy_eV": -7.38}, "change_in_work_of_separation_eV_per_guest": {"r²SCAN": -3.9, "PBEsol": -4.19, "RPBE": -4.09}, "at_this_coverage": {"r²SCAN": {"J_m2": -0.77, "percent_of_the_clean_work": -21.5}}, "agreement": "The methods agree on the sign. In r²SCAN, PBEsol and RPBE it lowers the work of separation of the boundary. They span 0.29 eV, or 7% of the largest."}, "with_the_guest_left_where_that_cut_finds_it": {"form": "added, in the outermost plane of a face that ends in Si", "r²SCAN": {"guest_to_neighbours_A": {"Si": [1.62]}, "largest_move_of_the_host_A": 0.33, "guest_Bader_charge_e": -0.91, "change_in_work_function_eV": 0.09, "segregation_energy_eV": -6.89}, "change_in_work_of_separation_eV_per_guest": {"r²SCAN": -3.41, "PBEsol": -3.47, "RPBE": -3.47}, "at_this_coverage": {"r²SCAN": {"J_m2": -0.67, "percent_of_the_clean_work": -18.8}}, "agreement": "The methods agree on the sign. In r²SCAN, PBEsol and RPBE it lowers the work of this parting, which isn't the easiest. They span 0.06 eV, or 2% of the largest."}, "notes_on_the_results": {"doubts": ["In a form that counts on the faces, the pushed Si atom lies 4.9 Å from the guest. So they're nearly two separate defects, which may gain more by parting further than was allowed."]}}, "structure": {"about": "The lowest form at the boundary, relaxed in r²SCAN, in Å, from the guest outwards. The boundary is normal to z.", "cell": [[6.813, -5.988, 0.0], [6.813, 5.988, 0.0], [0.0, 0.0, 24.01]], "atoms": "F 0.00 0.00 0.00; Si 0.03 0.93 1.35; W -1.44 1.28 -1.18; Si 0.33 -2.28 -0.74; Si 2.47 -0.30 0.48; Si 0.07 -2.05 1.69; Si -1.64 -1.30 -1.71; W 0.62 -0.45 -2.71; Si -2.85 -0.32 0.09; Si 0.74 2.11 -2.00; W 0.14 3.27 0.58; W -2.27 1.51 2.08; Si 2.80 -1.22 -1.66; W -2.11 -2.72 0.58; W 3.02 1.33 -1.15; W 2.29 1.52 2.15; Si -2.21 -1.04 2.53; W 0.03 -0.23 3.56; W 2.39 -2.71 0.61; Si 2.29 -1.10 2.69; Si -1.62 0.44 -3.59; Si 0.03 2.43 3.15; Si -1.97 3.70 -0.76; Si 0.69 -3.01 -3.11; Si -1.58 2.98 -3.11; Si -1.56 -3.90 -1.93; Si 2.92 0.45 -3.57; W -3.90 -0.42 -2.58; Si 4.52 0.82 1.07; Si -3.82 2.11 -1.92; Si 0.67 1.30 -4.56; Si -4.64 0.74 1.06; Si -4.22 -2.24 -0.73; W -1.61 -2.16 -4.06; W 0.78 -4.68 -1.13; Si -2.20 4.04 1.65; Si 0.02 -2.81 4.09; W -0.01 -4.51 2.10; Si 0.65 4.75 -1.67; Si -2.25 0.63 4.52; Si 2.30 0.64 4.56; Si -4.48 -1.96 1.66; Si 2.96 2.99 -3.12; Si -2.23 -3.62 3.07; Si 0.67 -1.28 -5.05; Si 2.29 -3.66 3.07; W 2.95 -2.14 -4.05; Si 0.05 4.94 2.57; W 0.68 3.85 -4.05; Si -2.26 3.20 4.08; Si 2.31 3.21 4.09; W -4.51 -0.21 3.54; Si 0.02 1.49 5.56; W 5.16 -0.44 -2.57; W 4.57 -0.22 3.56; W -2.24 -1.93 5.04; W 2.29 -1.94 5.07; Si -3.87 1.30 -4.53; Si 0.02 -1.10 6.04; W -1.60 2.14 -5.55; Si -1.60 -0.44 -6.04; Si 6.27 -0.34 0.12; Si -3.87 -1.28 -5.02; W 0.02 4.06 5.06; W 2.95 2.14 -5.55; Si 2.95 -0.43 -6.03; W 0.68 -3.85 -5.55; Si 0.03 -5.36 4.53; Si 5.21 1.29 -4.53; W 0.68 0.42 -7.03; Si -6.16 0.45 -3.56; Si 0.68 2.98 -6.51; W -2.26 2.33 6.50; W 2.29 2.33 6.51; Si -4.52 1.48 5.54; Si 4.56 1.49 5.55; Si 5.21 -1.28 -5.02; Si -1.59 -3.01 -6.52; Si -2.26 -0.24 7.03; Si 2.29 -0.25 7.04; W 0.02 -3.66 6.51; Si -4.52 -1.08 6.02; Si 4.56 -1.08 6.03; Si 2.94 -3.00 -6.51; Si 0.67 -2.15 -7.53; W -3.86 0.42 -7.01; W 0.01 0.62 8.00; Si 0.02 3.17 7.52; Si -1.59 1.29 -7.97; Si -2.25 -2.82 7.51; Si 2.29 -2.83 7.53; Si 2.95 1.29 -7.97; Si -1.60 3.84 -7.52; Si -6.14 -0.43 -6.03; Si 0.02 -1.98 8.49; Si -3.87 -2.14 -7.52; W -1.60 -1.29 -8.50; W 5.23 0.42 -7.01; W 2.94 -1.29 -8.50; Si 0.01 5.75 7.04; W -4.53 0.61 8.00; W 4.55 0.62 8.00; Si 0.69 2.13 -8.99; Si 0.68 -4.70 -7.96; Si 2.26 1.48 8.95; Si -2.28 1.47 8.94; Si 0.64 -0.45 -9.47; Si -2.25 4.01 8.49; W 0.67 4.70 -8.49; W -2.23 -1.11 9.46; W 2.31 -1.11 9.46; Si -4.52 -1.98 8.49; Si -1.58 -3.86 -8.99; Si -3.85 2.13 -8.99; Si -0.01 -4.51 8.95; Si -3.91 -0.45 -9.47; Si -0.02 2.35 10.08; Si 0.02 -0.29 10.37; W 0.74 -3.01 -9.95; Si -1.65 0.46 -10.34; W -1.54 2.98 -9.95; W 0.04 4.88 9.46; Si 2.89 0.46 -10.34; Si 5.18 -0.45 -9.47; W 3.01 2.98 -9.95; Si 2.25 -3.63 10.08; Si -2.29 -3.63 10.08; W -0.08 -2.85 10.90; Si -1.46 -2.25 -10.96; Si -4.52 -0.29 10.37; Si 4.56 -0.29 10.37; Si -1.92 0.72 11.31; W 0.49 1.23 -11.46; W 2.19 3.13 10.90; W -2.35 3.13 10.90; Si 3.08 -2.25 -10.96; Si 0.81 3.74 -10.96; Si 2.62 0.72 11.31; Si 1.20 -1.18 -11.84; Si -6.19 0.46 -10.34; W -4.05 1.23 -11.46; Si -3.34 -1.18 -11.84; Si 0.35 -5.27 11.31; W 5.03 1.23 -11.46; Si -1.07 4.80 -11.84"}, "run_times": ["relaxations with the learned potential PET-MAD, which propose the guest's sites, 4 runs (81 to 144 atoms): 234 to 358 s each on 16 vCPUs (AMD EPYC).", "r²SCAN relaxation, 45 runs (81 to 145 atoms): 89 to 745 s each on 8 vCPUs (AMD EPYC, Intel Xeon).", "r²SCAN single point, with a search for lower electronic states, in the DFT code, 5 runs (81 to 82 atoms): 285 to 490 s each on 8 vCPUs (AMD EPYC, AMD EPYC 9755, Intel Xeon).", "PBEsol stresses of the perfect crystal, for its lattice, in the DFT code (3 atoms): 22 s on 16 vCPUs (AMD EPYC).", "PBEsol single point, with a search for lower electronic states, in the DFT code, 4 runs (81 to 82 atoms): 159 to 404 s each on 8 vCPUs (AMD EPYC, Intel Xeon).", "RPBE stresses of the perfect crystal, for its lattice, in the DFT code (3 atoms): 25 s on 16 vCPUs (AMD EPYC).", "RPBE single point, with a search for lower electronic states, in the DFT code, 4 runs (81 to 82 atoms): 163 to 254 s each on 8 vCPUs (AMD EPYC, Intel Xeon).", "r²SCAN single point, with a search for lower electronic states, in the DFT code, 7 runs (144 to 145 atoms): 585 to 734 s each on 16 vCPUs (AMD EPYC, Intel Xeon).", "PBEsol single point, with a search for lower electronic states, in the DFT code, 2 runs (144 to 145 atoms): 286 to 354 s each on 16 vCPUs (AMD EPYC).", "RPBE single point, with a search for lower electronic states, in the DFT code, 2 runs (144 to 145 atoms): 335 to 614 s each on 16 vCPUs (AMD EPYC, Intel Xeon).", "r²SCAN single point, with a search for lower electronic states, in the DFT code, 2 runs (144 to 145 atoms): 53 to 58 s each on one H200.", "r²SCAN single point, with a search for lower electronic states, in the DFT code, 4 runs (145 to 433 atoms): 63 to 119 s each on one H100.", "PBEsol single point, with a search for lower electronic states, in the DFT code, 4 runs (145 to 433 atoms): 27 to 41 s each on one H100.", "PBEsol single point, with a search for lower electronic states, in the DFT code, 2 runs (144 to 145 atoms): 29 to 33 s each on one H200.", "RPBE single point, with a search for lower electronic states, in the DFT code, 4 runs (145 to 433 atoms): 29 to 44 s each on one H100.", "RPBE single point, with a search for lower electronic states, in the DFT code, 2 runs (144 to 145 atoms): 38 to 41 s each on one H200.", "r²SCAN relaxation, 2 runs (433 atoms): 23 to 29 s each on one H100."]}